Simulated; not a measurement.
{"formula": "SmRuGe", "space_group": "Pnma", "property": "orbital make-up of the electronic states", "method": {"name": "r²SCAN, with Löwdin's projections of the states", "program": "our DFT code", "known_error": "In our tests on 61 crystals, our DFT code and VASP agreed within 0.05 eV on a centre and 1 point on a share nine times in ten, but another choice of orbitals often changes a share by 10 to 60% of itself, and typically moves a centre by 0.1 eV, or by 0.3 for an early metal's d and 0.7 for a metal's p."}, "notes": ["Our DFT code projects the states on free atoms' orbitals, made orthogonal by Löwdin's method, and our own script averages over energy, so counts and shares are approximate.", "A shell's centre is the mean energy of the middle 80% of its filled states, over all its element's atoms, and its marks are the means around their 10% and 90% points. Its count includes its share of the bonds, so a formally empty shell has one too.", "Energies are from the Fermi level, and states are counted down to −12 eV, or −17 for Sm 5d, Ge 4s and Ge 4p. A shell may have gaps between its marks, so its centre is a mean and needn't be a level. Weight in a distant band can pull a mark far out, and the centre too.", "Densities of states are of both spins, and are converged to about 5%, except beside narrow peaks and in dips. Those at the Fermi level are averaged over about 0.1 eV, so beside a steep edge they take in its tail.", "The rest of the states lies in shells that aren't named, such as most elements' outer s, or in no orbital, as between the atoms. Most metals' empty p shells aren't projected on, so their neighbours' counts and shares take in part of that weight.", "The d shell of Sm is wide enough to take in part of the neighbours' states, so its weight in the filled states and at the Fermi level can be too high.", "The remaining notes are on the crystal's structure and ground state.", "A real form can lie above another if it is made at high pressure or temperature. DFT can also misrank two forms, as r²SCAN puts rutile above anatase, and hcp Co above bcc.", "Sm is calculated as trivalent, with its 4f electrons held in the core, so their moment and levels are left out. Its PAW file is pslibrary's, regenerated with an added f projector that was set by agreement with VASP."], "caution": "The crystal's structure or ground state is in some doubt; see the notes after the results.", "structure": {"cell": {"a": 7.182, "b": 4.514, "c": 7.128}, "sites": [["Sm", "4c", 0.0229, 0.25, 0.1883], ["Ru", "4c", 0.3497, 0.25, 0.9337], ["Ge", "4c", 0.196, 0.25, 0.6071]], "relaxed_in": "r²SCAN", "starting_structure": "a measured one from the Crystallography Open Database"}, "values": {"filled_shells": {"Sm 5d": {"electrons_per_atom": 2.2, "centre_eV": -2.21, "lower_mark_eV": -6.6, "upper_mark_eV": -0.3}, "Ru 4d": {"electrons_per_atom": 7.4, "centre_eV": -2.0, "lower_mark_eV": -3.8, "upper_mark_eV": -0.6}, "Ge 4s": {"electrons_per_atom": 1.3, "centre_eV": -8.95, "lower_mark_eV": -9.5, "upper_mark_eV": -6.4}, "Ge 4p": {"electrons_per_atom": 2.7, "centre_eV": -3.04, "lower_mark_eV": -4.4, "upper_mark_eV": -0.7}}, "states_at_the_fermi_level_per_eV_per_atom": 0.66, "mean_states_per_eV_per_atom_in_ranges_from_the_fermi_level": {"−1.5 to 0 eV": 1.01, "−0.3 to 0 eV": 0.86, "0 to 0.3 eV": 0.47, "0 to 1.5 eV": 0.48}, "shares_at_the_fermi_level_percent": {"Ru 4d": 40, "Sm 5d": 30, "Ge 4p": 23, "Ge 4s": 1, "the rest": 6}, "states_at_the_fermi_level_per_eV_per_atom_of_its_element": {"Sm 5d": 0.59, "Ru 4d": 0.8, "Ge 4s": 0.02, "Ge 4p": 0.45}}, "ground_state": {"method": "r²SCAN", "program": "our DFT code", "energy_above_hull_meV_per_atom": 57, "magnetic_order_without_4f_moments": "none"}, "notes_on_the_results": {"notes": ["Within 1.5 eV of the Fermi level the density of states, per eV and atom and averaged over about 0.1 eV, is highest (1.43) at −1.40 eV. It stays above half of that from −2.23 to −0.03 eV, which reaches beyond those 1.5 eV. Within 1.5 eV of the Fermi level it is lowest (0.36) at +0.60 eV.", "The remaining notes are on the crystal's structure and ground state.", "The crystal lies 57 meV per atom above another structure of this formula, one from Alexandria in space group I4/mmm."]}, "run_times": {"this_property": ["Our DFT code, r²SCAN single point with density of states (12 atoms, 200 k-points, 1,215-point k-mesh for the density of states): 38 s on 16 vCPUs (AMD EPYC)."]}}